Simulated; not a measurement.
{"formula": "MnMoO4", "space_group": "P2/c", "property": "relaxed structure and ground state", "method": {"name": "r²SCAN+rVV10", "program": "dft", "in_general": "The crystal is relaxed with density functional theory in a plane-wave PAW code, using r²SCAN+rVV10, with spin. That is r²SCAN, a meta-GGA functional, with the nonlocal rVV10 term for dispersion forces. DFT starts from a learned potential's guess (PET-MAD or PET-OMat) where that lies near the starting structure, and from the starting structure too where the guess goes far. A few collinear magnetic orders are tried wherever a moment survives, and the relaxation keeps the starting symmetry unless such an order lowers it. All this is at 0 K, for perfectly ordered crystals, without zero-point energy, spin–orbit coupling or a Hubbard U.", "caveats": ["This is the dense wolframite form. The usual form is in C2/m, and is calculated apart."]}, "structure": {"cell": {"a": 4.715, "b": 5.691, "c": 4.932, "beta": 90.54}, "sites": [["Mn", "2e", 0, 0.1815, 0.25], ["Mo", "2f", 0.5, 0.686, 0.25], ["O", "4g", 0.2434, 0.1209, 0.5981], ["O", "4g", 0.2822, 0.3946, 0.0576]], "relaxed_in": "r²SCAN+rVV10", "starting_structure": "a calculated one from the Materials Project", "before_relaxation": {"space_group": "P2/c", "cell": {"a": 4.749, "b": 5.729, "c": 4.951, "beta": 90.59}, "sites": [["Mn", "2e", 0, 0.182, 0.25], ["Mo", "2f", 0.5, 0.6852, 0.25], ["O", "4g", 0.2451, 0.1232, 0.6006], ["O", "4g", 0.2846, 0.3942, 0.0577]]}}, "values": {"volume_Å3_per_atom": 11.03, "density_g_per_cm3": 5.39, "formation_energy_eV_per_atom": -2.203, "cohesive_energy_eV_per_atom": 5.68, "band_gap_eV": 1.13, "least_direct_gap_eV": 1.2, "magnetic_order": "antiferromagnetic", "net_spin_moment_μB_per_formula_unit": 0.0, "largest_atomic_spin_moment_μB": 3.92}, "notes_on_the_results": {"notes": ["Relaxed MnMoO₄: space group P2/c, 12 atoms in the primitive cell, 11.03 Å³ per atom, 5.39 g/cm³", "Neighbours: Mn has 6 O (2 at 2.04, 2 at 2.08 and 2 at 2.20 Å) [MnO₆ octahedron, angles 77 to 107°]. Mo has 6 O (2 at 1.79, 2 at 1.90 and 2 at 2.16 Å) [MoO₆ octahedron, uneven bonds, angles 74 to 104°]. O1 has 1 Mo at 1.79 Å and 2 Mn at 2.08 and 2.20 Å. O2 has 2 Mo at 1.90 and 2.16 Å and 1 Mn at 2.04 Å. The shortest Mn–Mn distance is 3.22 Å, Mo–Mo 3.25 Å and Mn–Mo 3.48 Å.", "Formation energy: −2.203 eV per atom, from antiferromagnetic δ-Mn (space group Im-3m, lower in r²SCAN+rVV10 than its usual form), bcc Mo (space group Im-3m) and O₂ molecules.", "Magnetism: antiferromagnetic, with no net moment. Spins are parallel out to 4.38 Å, and opposed in all of the Mn–Mn pairs at 4.72 Å and in none at 4.93 Å. The spins form alternating (100) layers, 4.7 Å apart. The moments within atomic spheres, whose radii are about 0.4 of each atom's shortest bond and so grow with it, are Mn ±3.92 μB.", "This is the lowest state found from 14 collinear starts. On the structure relaxed from parallel spins, rougher runs with fewer k-points give the states these energies in meV per Mn, by the share of Mn–Mn pairs that are opposed: this order (none at 3.23 Å, none at 4.38 Å and all at 4.73 Å), −38; none at 3.23 Å, all at 4.38 Å and all at 4.73 Å, −31; half at 3.23 Å, half at 4.38 Å and half at 4.73 Å, −28; half at 3.23 Å, half at 4.38 Å and all at 4.73 Å, −27; all at 3.23 Å, all at 4.38 Å and none at 4.73 Å, −20; parallel, 0. With each relaxed and with the full k-points, this state lies 39 meV per Mn below parallel spins. The list leaves out further states, from −25 up.", "Band gap (r²SCAN+rVV10): 1.13 eV, indirect. The least direct gap is 1.20 eV. That is in the zone of the magnetic cell, which is twice as large as the crystal's primitive cell and folds its bands."]}, "run_times": {"this_calculation": ["r²SCAN+rVV10 single point, 6 runs (12 atoms, spin-polarised): from 11 s to 16 s (both of those: 90 k-points, light settings) on 4 vCPUs (Intel Xeon), summing to 79 s.", "r²SCAN+rVV10 single point, 15 runs (spin-polarised): from 6 s (24 atoms, 45 k-points, light settings) to 17 s (24 atoms, 48 k-points, light settings) on 16 vCPUs, summing to 2.4 min.", "r²SCAN+rVV10 relaxation, 3 runs (spin-polarised): from 8 s (12 atoms, 150 k-points, 2 steps) to 14 s (12 atoms, 72 k-points, 7 steps) on 16 vCPUs (AMD EPYC), summing to 35 s.", "r²SCAN+rVV10 single point with band energies, 3 runs (24 atoms, 144 k-points, spin-polarised): from 21 s (bands at 45 k-points) to 33 s (bands at 95 k-points) on 16 vCPUs, summing to 83 s.", "Together these used 75 vCPU-minutes."]}}